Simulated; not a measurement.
{"formula": "SrCaLa2Se4", "space_group": "P2/m", "property": "Bader charges", "method": {"name": "r²SCAN+rVV10, with Bader's analysis of the density", "program": "our DFT code", "known_error": "In our tests on over 100 crystals, our DFT code's and VASP's mean charges of an element differed by 0.01 e in the median, and by about 0.3 e at most, in perchlorates, where our DFT code's match a calculation with all the electrons."}, "notes": ["A Bader charge is not an oxidation state: in a salt it's usually smaller, and in an alloy it also counts how the atoms share the space.", "Our own script averages the atoms' charges, and gives any maximum of the density on a bond between two like atoms of a non-metal or metalloid to those atoms.", "Electrons between the atoms, as in an electride, count as an atom's unless the density has a maximum there."], "values": {"mean_charges_e": {"Sr": 1.42, "Ca": 1.46, "La": 1.6, "Se": -1.52}, "mean_basin_volumes_Å3": {"Sr": 18.7, "Ca": 14.3, "La": 23.7, "Se": 35.8}}, "structure": {"cell": {"a": 7.397, "b": 4.266, "c": 7.501, "beta": 109.13}, "sites": [["Sr", "1a", 0, 0, 0], ["Ca", "1e", 0.5, 0.5, 0], ["La", "1f", 0, 0.5, 0.5], ["La", "1g", 0.5, 0, 0.5], ["Se", "2m", 0.2585, 0, 0.7572], ["Se", "2n", 0.2553, 0.5, 0.2475]], "relaxed_in": "r²SCAN+rVV10", "starting_structure": "a calculated one from the Alexandria database"}, "ground_state": {"method": "r²SCAN+rVV10", "program": "our DFT code", "energy_above_hull_meV_per_atom": 56, "magnetic_order": "none"}, "run_times": {"this_property": ["Our DFT code, r²SCAN+rVV10 single point with Bader charges (8 atoms, 384 k-points): 15 s on 16 vCPUs (AMD EPYC)."]}}